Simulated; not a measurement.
{"material": "amorphous Al₂Hf₂O₇ on monolayer WSe₂", "family": "amorphous insulators on monolayer channels", "design": {"channel": "WSe2", "host": "Hf", "guest": "Al", "share": 0.5, "nitrogen": 0}, "what": "one periodic stack of amorphous Al₂Hf₂O₇ and monolayer WSe₂, with two interfaces", "formula": "Al24Hf24W12H8O88Se24", "method": "A stack is periodic, with one perfect trigonal prismatic sheet of 12 formula units between the two faces of a film of the insulator. The film was melted and quenched alone by the learned potential PET-MAD, with every mass set to 25 u, and four hydrogens on each face, which extra anions balance (two H₂O in an oxide). Restraints kept it within 21 Å, the anions apart, and each hydrogen on an anion near its face. That potential, with D3's dispersion, laid the sheet on the film and set the stack's height. Then r²SCAN+rVV10 relaxed its atoms for up to about eight steps at Γ, and r²SCAN at one other k-point lined up the sheet and the film's middle by the potentials at their atoms. The insulator's edges are medians over 6 cells of the glass alone, which PET-MAD quenched and r²SCAN relaxed. They are from PBE0 with 1/ε∞ of exact exchange, in one snapshot of PET-MAD's zero-point and 300 K vibrations. The sheet is cut from the 2H crystal, as r²SCAN+rVV10 relaxes that. Its edges are the free sheet's in HSE06, each moved as spin–orbit coupling moves r²SCAN's. The code is our DFT code, but for the crystal, the spin–orbit shifts and the glass's ε∞, which are VASP's.", "check_against_measurements": {"summary": "This method failed its check, against 20 barriers for holes by photoemission on MoS₂ and WS₂ of one or more layers. A change of insulator was 1.31 eV off (root mean square), where 0.5 was allowed and predicting no change gives 1.28. The values were 1.0 eV off, and the worst, one each of TiO₂ and ZnO, 2.5 eV. Three changes of channel on silica were 0.95 eV off, against 0.57. Six conduction edges by internal photoemission were from 0.4 eV too low to 1.4 eV too high. These figures are from before hydrogen was tethered to the anions in the melt. The channel's gap, which the barrier for electrons subtracts, is unchecked, as are the density, the permittivity and the bonds.", "properties": {}}, "caveats": ["The barriers rest on the dipoles of the film's faces, which the potential and the assumed amount of hydrogen set, and the standard errors leave that out. The potential feels no long-range field, and nothing keeps a film unpolarised. So a stack's barriers are for the film's middle, between faces whose own can differ by 2 eV. An insulator that is grown on a sheet may meet it quite differently, and its screening of the sheet's gap isn't included.", "A stack has a gap if r²SCAN gives it over 0.3 eV at its one k-point. The others are averaged in, and the mean is unsound if they are the majority.", "By our own rule, a cell is partly crystallised if its cations' strongest Bragg peak is over half a perfect crystal's. Glassy ones have 0.15 to 0.4 of it, and some lie between.", "The hybrid's gaps of these glasses can miss those of real films by about 2 eV either way. Silica's is 9.9 eV against a measured 8.9 (Afanas'ev and Stesmans, 2000).", "The quick quench leaves defects in some films, such as molecules of water, or silicon with under four anions."], "this_stack": {"electron_barrier_ev": 1.541, "hole_barrier_ev": 3.339, "r2scan_gap_at_one_k_point_ev": 2.276}, "mean_of_all_stacks": {"electron_barrier_ev": 1.553, "hole_barrier_ev": 3.326, "percent_with_a_gap": 100.0}, "partly_crystallised": false, "strongest_bragg_peak_of_the_cations": 0.224, "closest_pair_across_without_hydrogen": {"atoms": "Se–O", "angstrom": 2.94}, "hydrogens_on_no_anion": 0, "quench_ps": 13.8, "structure_from_learned_potential": {"lattice_angstrom": [[11.424, 0.0, 0.0], [-5.712, 9.894, 0.0], [0.0, 0.0, 26.338]], "sites_fractional": [["W", 0.1754, 0.6553, 0.068], ["Se", 0.8432, 0.3218, 0.0074], ["Se", 0.8417, 0.3225, 0.1319], ["W", 0.3414, 0.989, 0.0683], ["Se", 0.0081, 0.6551, 0.005], ["Se", 0.0096, 0.6561, 0.1309], ["W", 0.1749, 0.1558, 0.0684], ["Se", 0.8413, 0.8221, 0.0051], ["Se", 0.8417, 0.8222, 0.1311], ["W", 0.3416, 0.4892, 0.0685], ["Se", 0.0085, 0.1558, 0.0054], ["Se", 0.0081, 0.1545, 0.1319], ["W", 0.508, 0.8221, 0.0683], ["Se", 0.175, 0.4883, 0.0051], ["Se", 0.1756, 0.4901, 0.1319], ["W", 0.5083, 0.3232, 0.0685], ["Se", 0.1752, 0.9891, 0.005], ["Se", 0.1745, 0.9885, 0.1313], ["W", 0.6743, 0.6556, 0.0684], ["Se", 0.3418, 0.3225, 0.0052], ["Se", 0.3413, 0.3223, 0.1317], ["W", 0.8412, 0.9889, 0.0684], ["Se", 0.508, 0.6555, 0.005], ["Se", 0.508, 0.6558, 0.1318], ["W", 0.6744, 0.1545, 0.069], ["Se", 0.3417, 0.8226, 0.0048], ["Se", 0.3413, 0.8225, 0.1312], ["W", 0.842, 0.4897, 0.0689], ["Se", 0.5093, 0.1565, 0.0056], ["Se", 0.5076, 0.1557, 0.1315], ["W", 0.0083, 0.8223, 0.0681], ["Se", 0.6755, 0.4892, 0.0054], ["Se", 0.6753, 0.4897, 0.1318], ["W", 0.0102, 0.3223, 0.0692], ["Se", 0.6747, 0.9892, 0.0053], ["Se", 0.6744, 0.9882, 0.1319], ["O", 0.4763, 0.4226, 0.4309], ["O", 0.9409, 0.4974, 0.2495], ["O", 0.0004, 0.3121, 0.3131], ["O", 0.7634, 0.3466, 0.8968], ["O", 0.3742, 0.5442, 0.7211], ["O", 0.386, 0.053, 0.7728], ["Hf", 0.8626, 0.3671, 0.3055], ["Hf", 0.2838, 0.5451, 0.6482], ["Al", 0.9764, 0.0514, 0.581], ["O", 0.8916, 0.896, 0.4127], ["O", 0.94, 0.6055, 0.6401], ["O", 0.3627, 0.2584, 0.3324], ["Al", 0.9619, 0.3427, 0.5747], ["O", 0.9736, 0.1944, 0.6059], ["O", 0.9782, 0.4985, 0.5465], ["Hf", 0.7212, 0.0464, 0.7684], ["O", 0.3654, 0.7689, 0.6662], ["O", 0.5752, 0.5579, 0.31], ["O", 0.4342, 0.517, 0.6312], ["Hf", 0.5417, 0.4256, 0.5907], ["Al", 0.2584, 0.3669, 0.7335], ["O", 0.6065, 0.7789, 0.5676], ["Al", 0.0123, 0.3618, 0.7771], ["Hf", 0.6494, 0.4911, 0.4765], ["Al", 0.359, 0.8143, 0.3271], ["Al", 0.6155, 0.7295, 0.3241], ["O", 0.6356, 0.8157, 0.6747], ["O", 0.7072, 0.154, 0.2879], ["O", 0.9645, 0.1967, 0.4284], ["Al", 0.1217, 0.805, 0.3866], ["O", 0.2105, 0.2572, 0.5072], ["O", 0.5367, 0.5499, 0.5353], ["O", 0.6756, 0.5966, 0.6337], ["Hf", 0.5447, 0.3824, 0.3602], ["O", 0.5195, 0.1988, 0.3937], ["O", 0.1792, 0.8985, 0.6788], ["O", 0.2274, 0.4347, 0.3942], ["O", 0.1689, 0.7565, 0.8725], ["O", 0.7219, 0.5276, 0.402], ["O", 0.582, 0.0423, 0.7176], ["O", 0.4091, 0.9531, 0.4593], ["O", 0.5253, 0.7906, 0.4822], ["Al", 0.4489, 0.645, 0.5235], ["O", 0.8548, 0.9037, 0.6111], ["Hf", 0.7436, 0.7191, 0.5693], ["Hf", 0.6935, 0.8429, 0.4394], ["O", 0.788, 0.902, 0.7629], ["O", 0.3547, 0.2675, 0.6074], ["Hf", 0.664, 0.1844, 0.6539], ["O", 0.5147, 0.3237, 0.5196], ["Al", 0.014, 0.7481, 0.6818], ["O", 0.5879, 0.005, 0.8208], ["Hf", 0.2001, 0.5776, 0.4319], ["O", 0.4579, 0.9196, 0.5513], ["Al", 0.5378, 0.1901, 0.5416], ["Hf", 0.351, 0.9088, 0.7137], ["O", 0.145, 0.7443, 0.5756], ["O", 0.9402, 0.7705, 0.5489], ["O", 0.5912, 0.2598, 0.8089], ["O", 0.243, 0.9833, 0.3836], ["O", 0.6595, 0.041, 0.6152], ["Hf", 0.0796, 0.6871, 0.8086], ["Hf", 0.9665, 0.8491, 0.4773], ["O", 0.2411, 0.7397, 0.3825], ["Hf", 0.566, 0.6237, 0.6905], ["O", 0.3878, 0.0379, 0.8817], ["O", 0.426, 0.1124, 0.6767], ["O", 0.0054, 0.4845, 0.8167], ["O", 0.0655, 0.077, 0.3382], ["O", 0.346, 0.6543, 0.5756], ["Al", 0.985, 0.2738, 0.6686], ["O", 0.2343, 0.7689, 0.7615], ["Al", 0.0345, 0.1852, 0.4873], ["O", 0.0043, 0.4644, 0.4304], ["O", 0.8627, 0.3271, 0.635], ["O", 0.8925, 0.7942, 0.6996], ["Al", 0.9308, 0.903, 0.3456], ["O", 0.9465, 0.2639, 0.5148], ["Al", 0.9392, 0.6179, 0.571], ["Al", 0.2744, 0.1779, 0.549], ["O", 0.94, 0.5452, 0.3457], ["O", 0.777, 0.411, 0.4654], ["O", 0.6016, 0.2697, 0.6018], ["Hf", 0.8284, 0.7143, 0.7699], ["O", 0.702, 0.3473, 0.7075], ["Al", 0.1657, 0.6052, 0.5559], ["O", 0.6454, 0.5792, 0.7488], ["O", 0.7492, 0.5367, 0.553], ["O", 0.1363, 0.0646, 0.5899], ["O", 0.7445, 0.7204, 0.4852], ["Al", 0.4081, 0.0274, 0.403], ["Hf", 0.0298, 0.6793, 0.2812], ["O", 0.0186, 0.8097, 0.3366], ["Hf", 0.2337, 0.109, 0.6591], ["O", 0.839, 0.2396, 0.795], ["Al", 0.2309, 0.1266, 0.3645], ["O", 0.7821, 0.8463, 0.3115], ["O", 0.1604, 0.9405, 0.4832], ["O", 0.3474, 0.2734, 0.7231], ["O", 0.1426, 0.3299, 0.7808], ["O", 0.2195, 0.6867, 0.4943], ["O", 0.8524, 0.1278, 0.702], ["Al", 0.8847, 0.4685, 0.6878], ["Al", 0.5547, 0.9666, 0.4909], ["O", 0.4759, 0.9818, 0.3493], ["O", 0.7752, 0.2473, 0.3805], ["O", 0.6589, 0.3323, 0.3159], ["O", 0.3592, 0.0817, 0.5466], ["Hf", 0.8576, 0.9511, 0.6868], ["O", 0.2291, 0.7667, 0.2833], ["O", 0.1671, 0.3483, 0.6763], ["O", 0.2067, 0.2118, 0.4151], ["Hf", 0.0756, 0.256, 0.3675], ["Al", 0.3068, 0.3756, 0.4471], ["Hf", 0.7927, 0.3888, 0.8268], ["O", 0.9702, 0.7674, 0.2314], ["Hf", 0.2702, 0.8817, 0.5228], ["O", 0.9916, 0.4081, 0.7141], ["Al", 0.6187, 0.1668, 0.3446], ["Al", 0.4874, 0.0779, 0.8285], ["O", 0.4693, 0.7512, 0.2999], ["O", 0.0611, 0.0678, 0.6889], ["O", 0.0234, 0.8401, 0.8015], ["O", 0.8406, 0.5852, 0.8216], ["Hf", 0.8118, 0.2501, 0.4554], ["O", 0.5776, 0.7388, 0.3861], ["O", 0.9949, 0.7096, 0.4331], ["O", 0.1253, 0.4654, 0.6008], ["O", 0.7028, 0.0221, 0.4495], ["Hf", 0.4997, 0.2376, 0.7388], ["O", 0.6415, 0.1522, 0.5056], ["Hf", 0.5198, 0.8503, 0.6114], ["O", 0.9496, 0.6256, 0.7337], ["O", 0.3174, 0.5234, 0.4801], ["O", 0.9551, 0.0188, 0.5133], ["Al", 0.8843, 0.5293, 0.4125], ["H", 0.7386, 0.0899, 0.2884], ["H", 0.4295, 0.7094, 0.2678], ["H", 0.6148, 0.5486, 0.279], ["H", 0.9721, 0.8515, 0.2365], ["H", 0.815, 0.3498, 0.9263], ["H", 0.2396, 0.8467, 0.8821], ["H", 0.0888, 0.9341, 0.7968], ["H", 0.4272, 0.068, 0.9148]]}, "structure_after_r2scan": {"lattice_angstrom": [[11.424, 0.0, 0.0], [-5.712, 9.894, 0.0], [0.0, 0.0, 26.338]], "sites_fractional": [["W", 0.2013, 0.6716, 0.0811], ["Se", 0.8684, 0.3389, 0.0188], ["Se", 0.8672, 0.3374, 0.1442], ["W", 0.3674, 0.0052, 0.0814], ["Se", 0.0348, 0.6718, 0.0176], ["Se", 0.0362, 0.6733, 0.1446], ["W", 0.2015, 0.1716, 0.0814], ["Se", 0.8678, 0.8385, 0.0176], ["Se", 0.8685, 0.8408, 0.1435], ["W", 0.3674, 0.5051, 0.0817], ["Se", 0.0357, 0.1727, 0.0177], ["Se", 0.0342, 0.1715, 0.1446], ["W", 0.5348, 0.839, 0.0812], ["Se", 0.2019, 0.5054, 0.0178], ["Se", 0.2009, 0.5056, 0.1452], ["W", 0.5352, 0.3392, 0.0816], ["Se", 0.2015, 0.0055, 0.0177], ["Se", 0.2006, 0.0046, 0.145], ["W", 0.7014, 0.6718, 0.0813], ["Se", 0.3683, 0.339, 0.0183], ["Se", 0.3679, 0.3384, 0.1451], ["W", 0.8675, 0.0062, 0.0806], ["Se", 0.5342, 0.6715, 0.0182], ["Se", 0.5348, 0.6723, 0.1449], ["W", 0.7, 0.1706, 0.0811], ["Se", 0.3678, 0.8387, 0.0177], ["Se", 0.3679, 0.8386, 0.1447], ["W", 0.8687, 0.5065, 0.0817], ["Se", 0.5338, 0.1722, 0.0179], ["Se", 0.5345, 0.1716, 0.1449], ["W", 0.0352, 0.8387, 0.081], ["Se", 0.7016, 0.5053, 0.0181], ["Se", 0.7024, 0.5063, 0.1452], ["W", 0.0359, 0.339, 0.0814], ["Se", 0.7003, 0.005, 0.0173], ["Se", 0.7015, 0.0054, 0.1447], ["O", 0.4721, 0.4196, 0.4272], ["O", 0.9426, 0.4909, 0.2471], ["O", 0.9945, 0.3037, 0.3099], ["O", 0.7773, 0.3404, 0.8979], ["O", 0.3698, 0.5441, 0.7171], ["O", 0.3866, 0.054, 0.7699], ["Hf", 0.8582, 0.3599, 0.3014], ["Hf", 0.2801, 0.5437, 0.6445], ["Al", 0.9718, 0.0485, 0.5783], ["O", 0.8843, 0.8933, 0.409], ["O", 0.9353, 0.6036, 0.6369], ["O", 0.3605, 0.2562, 0.3264], ["Al", 0.9558, 0.3406, 0.5712], ["O", 0.9701, 0.1932, 0.6023], ["O", 0.9732, 0.4968, 0.5432], ["Hf", 0.7168, 0.0447, 0.7644], ["O", 0.3621, 0.7688, 0.6629], ["O", 0.5515, 0.5473, 0.3089], ["O", 0.4307, 0.5139, 0.628], ["Hf", 0.5373, 0.4244, 0.5871], ["Al", 0.256, 0.3661, 0.7297], ["O", 0.6024, 0.7789, 0.5638], ["Al", 0.0106, 0.3604, 0.7733], ["Hf", 0.6442, 0.4897, 0.4721], ["Al", 0.3505, 0.8116, 0.322], ["Al", 0.6045, 0.7239, 0.3196], ["O", 0.6305, 0.8123, 0.6707], ["O", 0.7009, 0.1491, 0.283], ["O", 0.9605, 0.1933, 0.4254], ["Al", 0.1186, 0.8038, 0.3846], ["O", 0.2036, 0.2529, 0.5026], ["O", 0.5324, 0.5492, 0.5323], ["O", 0.6716, 0.5954, 0.6304], ["Hf", 0.5415, 0.3782, 0.3561], ["O", 0.5154, 0.1951, 0.3901], ["O", 0.1763, 0.8981, 0.6754], ["O", 0.2212, 0.4307, 0.391], ["O", 0.1726, 0.7608, 0.868], ["O", 0.717, 0.5261, 0.3973], ["O", 0.5773, 0.0388, 0.7131], ["O", 0.4038, 0.9475, 0.4553], ["O", 0.5195, 0.7867, 0.4786], ["Al", 0.4428, 0.6419, 0.5199], ["O", 0.8503, 0.9014, 0.6086], ["Hf", 0.7381, 0.7176, 0.566], ["Hf", 0.6868, 0.8399, 0.4353], ["O", 0.7795, 0.904, 0.7587], ["O", 0.3503, 0.2657, 0.6033], ["Hf", 0.657, 0.1819, 0.6499], ["O", 0.5085, 0.3225, 0.5159], ["Al", 0.0111, 0.7472, 0.6783], ["O", 0.5861, 0.0056, 0.8175], ["Hf", 0.1947, 0.5738, 0.4281], ["O", 0.4525, 0.9163, 0.5478], ["Al", 0.5309, 0.1882, 0.5372], ["Hf", 0.3473, 0.9084, 0.7105], ["O", 0.1407, 0.7428, 0.572], ["O", 0.9349, 0.769, 0.5453], ["O", 0.593, 0.2599, 0.8066], ["O", 0.2401, 0.9813, 0.3793], ["O", 0.6555, 0.0409, 0.6108], ["Hf", 0.0771, 0.6841, 0.8065], ["Hf", 0.9601, 0.8459, 0.4735], ["O", 0.236, 0.7358, 0.3789], ["Hf", 0.5618, 0.622, 0.6872], ["O", 0.3868, 0.0377, 0.8793], ["O", 0.4244, 0.1142, 0.6741], ["O", 0.0065, 0.4825, 0.8136], ["O", 0.0598, 0.0709, 0.3346], ["O", 0.3408, 0.6503, 0.5723], ["Al", 0.9821, 0.2722, 0.6647], ["O", 0.227, 0.768, 0.7576], ["Al", 0.0264, 0.1821, 0.4847], ["O", 0.9989, 0.461, 0.4269], ["O", 0.8573, 0.3253, 0.6314], ["O", 0.8895, 0.7913, 0.6977], ["Al", 0.9249, 0.8971, 0.342], ["O", 0.9392, 0.2612, 0.5116], ["Al", 0.9337, 0.6162, 0.5674], ["Al", 0.2691, 0.1766, 0.5452], ["O", 0.9329, 0.5379, 0.3425], ["O", 0.7704, 0.408, 0.4612], ["O", 0.5953, 0.2665, 0.5974], ["Hf", 0.8233, 0.6956, 0.7662], ["O", 0.6982, 0.3447, 0.7034], ["Al", 0.1602, 0.6026, 0.5527], ["O", 0.6376, 0.5703, 0.745], ["O", 0.7444, 0.5351, 0.5494], ["O", 0.1321, 0.063, 0.5867], ["O", 0.7383, 0.7175, 0.4814], ["Al", 0.404, 0.024, 0.3992], ["Hf", 0.0151, 0.6707, 0.2796], ["O", 0.0117, 0.8039, 0.3362], ["Hf", 0.2316, 0.1095, 0.6558], ["O", 0.8388, 0.2381, 0.7917], ["Al", 0.2284, 0.1237, 0.3585], ["O", 0.7745, 0.8338, 0.3075], ["O", 0.1543, 0.9331, 0.4776], ["O", 0.3465, 0.2747, 0.7194], ["O", 0.1404, 0.328, 0.777], ["O", 0.2146, 0.6825, 0.4909], ["O", 0.8496, 0.127, 0.6981], ["Al", 0.88, 0.4639, 0.6835], ["Al", 0.5497, 0.963, 0.4875], ["O", 0.47, 0.9779, 0.3451], ["O", 0.7688, 0.2389, 0.3768], ["O", 0.655, 0.3272, 0.3125], ["O", 0.3524, 0.079, 0.542], ["Hf", 0.8551, 0.949, 0.6847], ["O", 0.2176, 0.7682, 0.2801], ["O", 0.1643, 0.3459, 0.6725], ["O", 0.2072, 0.2103, 0.4094], ["Hf", 0.0709, 0.2497, 0.3643], ["Al", 0.3019, 0.3724, 0.4426], ["Hf", 0.7942, 0.3787, 0.828], ["O", 0.9174, 0.7357, 0.2381], ["Hf", 0.2652, 0.8782, 0.5187], ["O", 0.9889, 0.4067, 0.7102], ["Al", 0.6132, 0.1614, 0.3401], ["Al", 0.4863, 0.0786, 0.826], ["O", 0.4622, 0.7498, 0.2941], ["O", 0.0586, 0.0668, 0.6853], ["O", 0.0095, 0.8292, 0.801], ["O", 0.836, 0.5719, 0.8185], ["Hf", 0.8054, 0.2465, 0.4514], ["O", 0.5703, 0.7412, 0.3813], ["O", 0.9885, 0.7047, 0.4303], ["O", 0.119, 0.4633, 0.5983], ["O", 0.6989, 0.019, 0.4469], ["Hf", 0.4991, 0.2396, 0.7364], ["O", 0.634, 0.149, 0.5015], ["Hf", 0.5174, 0.8499, 0.6081], ["O", 0.9457, 0.6222, 0.7304], ["O", 0.3125, 0.5195, 0.4767], ["O", 0.9497, 0.0157, 0.5106], ["Al", 0.8794, 0.5267, 0.409], ["H", 0.7283, 0.0821, 0.2807], ["H", 0.4328, 0.722, 0.2594], ["H", 0.4957, 0.504, 0.2797], ["H", 0.8574, 0.7676, 0.2492], ["H", 0.8093, 0.3389, 0.9317], ["H", 0.2432, 0.8488, 0.8797], ["H", 0.0704, 0.925, 0.8028], ["H", 0.4206, 0.0572, 0.9134]]}, "definitions": "The barrier for holes is the channel's valence edge less the insulator's, and that for electrons is the insulator's conduction edge less the channel's. By our own rule, the glass's valence edge passes over one filled level for every 20 anions, which in oxides usually puts it 0.2 to 0.7 eV under the highest, and with nitrogen can put it further. Its conduction edge passes over up to as many empty levels that are spread over fewer than ten atoms.", "run_times": ["r²SCAN and HSE06 on the channel in our DFT code, 2 runs (3 to 12 atoms): 24 to 45 s each on 16 vCPUs (AMD EPYC, Intel Xeon).", "melt, quench and vibrations of the glass with PET-MAD, 6 runs (110 atoms): 1,183 to 3,055 s each on 4 vCPUs (AMD EPYC, Intel Xeon).", "r²SCAN relaxation of the glass in our DFT code, 6 runs (110 atoms): 103 to 421 s each on 16 vCPUs (AMD EPYC, Intel Xeon).", "levels of the glass in our DFT code, once with HSE06 and twice with dielectric-dependent PBE0, 6 runs (110 atoms): 289 to 497 s each on 16 vCPUs (AMD EPYC).", "melt and quench of the film with PET-MAD, 16 runs (144 atoms): 2,312 to 3,103 s each on 4 vCPUs (AMD EPYC).", "relaxation of the sheet on the film with PET-MAD and D3, 16 runs (180 atoms): 333 to 708 s each on 4 vCPUs (AMD EPYC, Intel Xeon).", "r²SCAN+rVV10 relaxation of the stack in our DFT code, 16 runs (180 atoms): 97 to 566 s each on 16 vCPUs (AMD EPYC, Intel Xeon)."]}